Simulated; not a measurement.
{"material": "amorphous SiO₂/largely crystalline HfO₂ with an oxide layer of 75% Nd and 25% In", "family": "dipole layers between amorphous silica and largely crystalline hafnia", "design": {"dopant": "In", "codopant": "Nd", "share": 75}, "added_cations_1e14_per_cm2": {"In": 1.81, "Nd": 5.44}, "method": "Learned potentials made this structure. NEP89 quenched the two films, and PET-MAD relaxed them, and then, with every mass set to 25 u, melted the middle of the stack at 5000 K, held it at 3200 K for 4.5 ps, cooled it to 1400 K in 9 ps and then to 100 K, and relaxed it. r²SCAN in our DFT code at 500 eV (PAW, Γ point, dipole correction) then relaxed it for up to 12 steps, towards 0.12 eV/Å. Atoms tagged 0 stayed where the potentials put them, and those tagged 2 moved as one body. The undoped stacks' and crystalline oxides' values were calculated beforehand in our DFT code, with the same PAW files. A threshold shift is the vacuum step of a blank, which is the same stack with a layer of HfO₂, less this stack's. The learned potential is poor for open 4f shells, so it melted La in place of Nd, and only the DFT relaxation tells the two apart. There Nd is trivalent, with its 4f electrons held in the core, so their levels are left out of the gap.", "check_against_measurements": "This method missed its check: for six elements, differences between mean shifts were 0.32 V off, where 0.25 was allowed and predicting no change gives 0.44. That supports a large change's direction, and not its size. The other quantities are unchecked. No measured shift was compared for In. No measured shift was compared for Nd.", "limits": "There is no silicon channel, gate metal or fixed charge, and the layer was put at the interface by hand. The potentials have no explicit long-range electrostatics. PET-MAD's energies favour large dipoles more than r²SCAN's do, so it probably exaggerates differences between layers. The slab's free faces can set its gap. The melt's height is fixed by an assumed volume for each oxide, which the added thickness mostly repeats.", "note": "This is one small glass. Its step scatters from glass to glass by 0.6 to 1.2 V, depending on the layer, so only the mean of many is a prediction. A state's shares are as our DFT code divides it among the atoms, and another division would give other shares.", "caution": "Some of these results are doubtful; see the notes after them.", "zero_of_the_shifts": "The blank only adds HfO₂ to HfO₂, which should shift nothing, yet its vacuum step lies 0.26 ± 0.05 V from that of the stack with no layer, for an unknown cause. So the zero of these shifts is unsure by about that much, and those from the blank were mostly more negative than the measured ones.", "threshold_shift_of_all_cells_V": {"mean": -0.506, "standard_error": 0.07, "cells": 128, "mean_from_the_stack_with_no_layer": -0.242}, "r2SCAN": {"vacuum_step_hafnia_less_silica_eV": 0.219, "slab_gap_eV": 3.205, "highest_filled_state_shares": {"Si": 0.0, "O": 0.94, "Hf": 0.05, "In": 0.0, "Nd": 0.0}, "lowest_empty_state_shares": {"Si": 0.11, "O": 0.58, "Hf": 0.01, "In": 0.27, "Nd": 0.03}, "threshold_shift_V": -1.466, "largest_force_left_eV_per_angstrom": 0.069, "dopants": {"In": {"effective_coordination_number": 4.57, "oxygen_bond_angstrom": 2.096, "share_of_its_oxygens_on_Si": 0.44, "share_of_its_oxygens_on_Hf": 0.56}, "Nd": {"effective_coordination_number": 5.86, "oxygen_bond_angstrom": 2.418, "share_of_its_oxygens_on_Si": 0.57, "share_of_its_oxygens_on_Hf": 0.61}}, "Si_O_Si_bridges": 39, "oxygens_on_one_Si": 17, "O_O_bonds": 0}, "structure_from_the_learned_potentials": {"cell_angstrom": [10.5, 10.5, 29.0], "elements": "Si O O O O O O Si O Si O O Si O Si Si O O O O O O O Si O Si Si Si O Si O O Si O Si O O O Si Si O O O O O O Si Si O O O O O O Si Si O O O O O Si Si O O O O Si O Si O Si Hf O O Hf O O Hf Hf Hf O O Hf O O Hf O O O O O O Hf Hf O O Hf O O O O O O O O Hf O O Hf O O Hf Hf O O Hf O O O O O O Hf O Hf O O O Hf O O O Hf Hf Hf Hf O O O O O Hf Hf In Nd Nd O O O O O O O O Nd O O O O Nd Nd In Nd", "tags": "11101010101011101001100101010110001111101001011000011100110100110100000121111222111222112121221211121112111222122122121122212111121221212121222211111111111111111111", "positions_angstrom": [[6.304, 4.289, 14.565], [4.996, 8.758, 10.203], [0.252, 5.509, 13.372], [4.388, 4.452, 5.965], [2.647, 9.362, 11.559], [7.135, 4.186, 5.898], [0.003, 2.465, 11.797], [8.097, 5.47, 6.274], [5.166, 3.026, 11.311], [2.338, 1.19, 5.71], [6.185, 1.393, 9.699], [5.652, 2.505, 7.343], [5.36, 7.324, 9.533], [7.1, 6.765, 9.676], [0.055, 6.093, 11.9], [0.326, 8.301, 8.335], [10.315, 0.607, 13.548], [5.387, 7.601, 7.943], [7.51, 8.94, 6.876], [1.431, 8.937, 17.619], [2.353, 4.481, 15.48], [2.685, 3.723, 7.678], [7.8, 0.941, 7.467], [1.072, 3.414, 10.956], [9.202, 10.196, 5.321], [4.731, 1.734, 10.47], [0.176, 9.542, 5.652], [3.457, 3.33, 15.88], [9.549, 5.746, 5.573], [4.239, 9.372, 11.507], [8.377, 1.126, 11.737], [5.148, 8.707, 5.681], [6.307, 1.23, 8.114], [0.181, 9.492, 7.266], [1.216, 8.938, 10.98], [5.914, 5.69, 13.774], [9.466, 8.081, 9.284], [4.56, 6.191, 10.271], [7.356, 5.155, 8.996], [5.132, 10.328, 5.937], [9.033, 6.459, 11.41], [1.743, 5.409, 5.737], [5.978, 4.854, 8.179], [2.363, 3.413, 11.888], [0.517, 6.892, 7.544], [3.53, 1.839, 9.397], [8.431, 7.637, 10.472], [0.481, 6.482, 5.97], [0.49, 7.967, 5.185], [2.345, 2.781, 5.252], [3.814, 0.568, 5.392], [8.246, 0.146, 15.006], [1.474, 8.681, 9.392], [0.559, 4.957, 10.808], [2.765, 4.144, 6.107], [6.256, 7.944, 6.612], [7.81, 4.161, 10.12], [7.774, 8.776, 11.33], [8.501, 5.274, 7.849], [4.655, 0.468, 11.512], [6.557, 0.323, 5.275], [7.849, 10.387, 6.205], [9.817, 10.184, 14.878], [0.186, 10.212, 11.151], [1.267, 0.123, 5.08], [1.108, 2.692, 9.486], [5.297, 0.058, 7.563], [2.272, 2.344, 8.423], [1.971, 1.234, 7.293], [5.749, 4.013, 6.789], [7.004, 6.656, 5.994], [9.972, 0.92, 11.988], [10.06, 2.236, 23.485], [2.455, 0.448, 20.262], [3.492, 8.349, 15.721], [8.371, 9.147, 19.265], [9.1, 2.879, 18.746], [3.662, 3.984, 23.911], [2.219, 7.483, 22.39], [4.81, 5.732, 23.478], [2.547, 5.761, 19.364], [5.754, 6.897, 16.37], [10.051, 7.969, 19.762], [10.058, 5.735, 23.493], [6.06, 5.734, 21.893], [6.102, 0.482, 23.859], [3.057, 2.193, 19.253], [9.944, 5.624, 16.252], [8.91, 7.486, 23.92], [1.518, 1.579, 18.109], [8.913, 0.492, 23.919], [9.851, 2.83, 16.237], [8.911, 3.983, 23.915], [4.808, 9.23, 23.483], [7.141, 2.29, 19.219], [0.809, 9.228, 21.908], [7.307, 0.316, 20.249], [9.7, 6.104, 20.061], [7.532, 7.349, 20.257], [0.853, 3.986, 23.858], [4.69, 6.164, 19.259], [5.032, 1.446, 19.354], [6.649, 3.897, 18.098], [3.337, 9.232, 22.096], [8.394, 8.719, 17.312], [7.396, 4.006, 20.396], [4.9, 7.477, 14.583], [8.589, 2.236, 22.096], [0.853, 0.485, 23.858], [7.475, 7.485, 22.386], [0.599, 5.284, 19.092], [3.661, 7.483, 23.91], [10.06, 9.234, 23.495], [5.19, 10.043, 19.96], [8.588, 9.237, 22.109], [3.334, 5.733, 22.094], [8.744, 4.245, 17.151], [0.816, 2.234, 21.902], [2.692, 3.89, 20.19], [9.999, 10.406, 19.193], [0.808, 5.738, 21.906], [3.34, 2.232, 22.101], [6.102, 3.99, 23.858], [6.546, 5.559, 19.48], [3.662, 0.481, 23.914], [1.339, 9.258, 19.485], [6.674, 8.678, 14.755], [2.151, 7.493, 20.274], [3.734, 9.259, 18.841], [7.476, 0.486, 22.391], [5.136, 0.191, 16.183], [8.587, 5.736, 22.105], [6.101, 7.48, 23.854], [6.898, 10.085, 16.556], [7.473, 3.986, 22.386], [10.08, 1.366, 17.744], [4.808, 2.233, 23.49], [2.718, 2.054, 15.143], [6.062, 2.24, 21.908], [6.278, 9.224, 18.526], [0.852, 7.485, 23.868], [6.062, 9.229, 21.901], [2.224, 3.983, 22.385], [2.225, 0.482, 22.387], [7.283, 2.935, 11.59], [6.914, 10.097, 13.01], [8.239, 7.079, 15.634], [2.696, 6.322, 17.515], [6.983, 3.198, 13.559], [10.007, 8.598, 14.681], [3.638, 3.023, 17.467], [0.812, 7.547, 11.691], [4.892, 8.77, 12.84], [4.892, 3.694, 15.143], [7.461, 4.657, 15.638], [3.956, 5.078, 12.229], [8.4, 5.804, 18.512], [0.208, 0.318, 16.054], [7.798, 1.002, 17.683], [3.294, 6.542, 13.772], [1.52, 6.777, 15.549], [2.813, 0.016, 16.44], [4.362, 7.645, 17.681], [0.707, 3.224, 14.442]]}, "structure_after_r2SCAN": {"cell_angstrom": [10.5, 10.5, 29.0], "elements": "Si O O O O O O Si O Si O O Si O Si Si O O O O O O O Si O Si Si Si O Si O O Si O Si O O O Si Si O O O O O O Si Si O O O O O O Si Si O O O O O Si Si O O O O Si O Si O Si Hf O O Hf O O Hf Hf Hf O O Hf O O Hf O O O O O O Hf Hf O O Hf O O O O O O O O Hf O O Hf O O Hf Hf O O Hf O O O O O O Hf O Hf O O O Hf O O O Hf Hf Hf Hf O O O O O Hf Hf In Nd Nd O O O O O O O O Nd O O O O Nd Nd In Nd", "tags": "11101010101011101001100101010110001111101001011000011100110100110100000121111222111222112121221211121112111222122122121122212111121221212121222211111111111111111111", "positions_angstrom": [[6.489, 4.085, 14.341], [4.998, 8.798, 10.151], [0.39, 5.502, 13.196], [4.388, 4.452, 5.965], [2.705, 9.372, 11.529], [7.135, 4.186, 5.898], [-0.016, 2.454, 11.737], [8.097, 5.47, 6.274], [5.206, 3.071, 11.245], [2.338, 1.19, 5.71], [6.204, 1.408, 9.694], [5.652, 2.505, 7.343], [5.384, 7.355, 9.535], [7.112, 6.796, 9.654], [0.095, 6.121, 11.764], [0.326, 8.301, 8.335], [10.55, 0.424, 13.339], [5.387, 7.601, 7.943], [7.51, 8.94, 6.876], [1.754, 8.635, 17.217], [2.667, 4.418, 15.094], [2.685, 3.723, 7.678], [7.8, 0.941, 7.467], [1.008, 3.433, 10.874], [9.202, 10.196, 5.321], [4.736, 1.765, 10.46], [0.176, 9.542, 5.652], [3.657, 3.221, 15.624], [9.549, 5.746, 5.573], [4.301, 9.408, 11.485], [8.445, 1.005, 11.67], [5.148, 8.707, 5.681], [6.307, 1.23, 8.114], [0.181, 9.492, 7.266], [1.306, 8.951, 10.874], [5.993, 5.41, 13.479], [9.476, 8.111, 9.275], [4.584, 6.212, 10.25], [7.354, 5.19, 8.997], [5.132, 10.328, 5.937], [9.051, 6.535, 11.405], [1.743, 5.409, 5.737], [5.978, 4.854, 8.179], [2.309, 3.462, 11.796], [0.517, 6.892, 7.544], [3.532, 1.848, 9.387], [8.425, 7.713, 10.478], [0.481, 6.482, 5.97], [0.49, 7.967, 5.185], [2.345, 2.781, 5.252], [3.814, 0.568, 5.392], [8.572, -0.119, 14.821], [1.563, 8.654, 9.294], [0.472, 4.954, 10.647], [2.765, 4.144, 6.107], [6.256, 7.944, 6.612], [7.825, 4.196, 10.109], [7.718, 8.85, 11.276], [8.501, 5.274, 7.849], [4.678, 0.515, 11.502], [6.557, 0.323, 5.275], [7.849, 10.387, 6.205], [10.143, 9.95, 14.637], [0.275, 10.233, 10.922], [1.267, 0.123, 5.08], [1.068, 2.67, 9.429], [5.297, 0.058, 7.563], [2.272, 2.344, 8.423], [1.971, 1.234, 7.293], [5.749, 4.013, 6.789], [7.004, 6.656, 5.994], [10.046, 0.854, 11.866], [10.495, 2.072, 23.103], [2.996, 0.232, 19.934], [3.865, 8.232, 15.481], [8.72, 8.966, 18.987], [9.481, 2.689, 18.388], [4.097, 3.821, 23.53], [2.655, 7.319, 22.008], [5.246, 5.569, 23.096], [2.924, 5.58, 19.001], [6.145, 6.781, 16.095], [10.446, 7.766, 19.399], [10.493, 5.571, 23.112], [6.495, 5.57, 21.511], [6.537, 0.319, 23.477], [3.41, 2.034, 18.952], [10.325, 5.256, 15.832], [9.345, 7.322, 23.538], [1.917, 1.225, 17.822], [9.349, 0.328, 23.538], [10.1, 2.53, 15.872], [9.346, 3.82, 23.533], [5.244, 9.066, 23.102], [7.54, 2.12, 18.946], [1.245, 9.064, 21.526], [7.663, 0.165, 19.905], [10.041, 5.903, 19.645], [7.952, 7.149, 19.868], [1.288, 3.823, 23.476], [5.076, 6.005, 18.932], [5.39, 1.327, 18.982], [6.99, 3.685, 17.774], [3.773, 9.068, 21.714], [8.704, 8.512, 17.05], [7.892, 3.9, 20.012], [5.237, 7.333, 14.315], [9.024, 2.072, 21.714], [1.289, 0.321, 23.476], [7.91, 7.321, 22.005], [0.98, 5.13, 18.702], [4.097, 7.319, 23.529], [10.496, 9.07, 23.113], [5.412, 9.946, 19.641], [9.023, 9.073, 21.727], [3.769, 5.57, 21.713], [9.044, 3.997, 16.759], [1.252, 2.07, 21.521], [3.044, 3.731, 19.867], [10.357, 10.198, 18.855], [1.243, 5.574, 21.524], [3.776, 2.068, 21.72], [6.538, 3.826, 23.477], [6.934, 5.386, 19.073], [4.098, 0.317, 23.533], [1.712, 9.075, 19.063], [7.09, 8.351, 14.347], [2.608, 7.359, 19.864], [4.047, 9.248, 18.325], [7.911, 0.322, 22.01], [5.603, 0.002, 15.47], [9.022, 5.572, 21.723], [6.537, 7.316, 23.472], [7.212, 9.883, 16.336], [7.908, 3.822, 22.004], [10.46, 1.16, 17.417], [5.244, 2.069, 23.109], [2.897, 1.932, 14.957], [6.498, 2.076, 21.526], [6.552, 9.08, 18.248], [1.287, 7.322, 23.486], [6.498, 9.065, 21.519], [2.659, 3.819, 22.004], [2.66, 0.318, 22.006], [7.368, 2.814, 11.445], [6.928, 10.206, 13.091], [8.602, 6.904, 15.418], [3.113, 6.126, 17.16], [7.094, 2.875, 13.42], [10.357, 8.357, 14.484], [3.796, 3.004, 17.231], [0.881, 7.546, 11.537], [5.011, 8.828, 12.784], [5.154, 3.493, 15.036], [7.734, 4.548, 15.279], [3.998, 5.013, 12.086], [8.758, 5.645, 18.036], [0.585, 0.049, 15.794], [8.11, 0.814, 17.394], [3.493, 6.579, 13.543], [1.852, 6.722, 15.316], [3.15, -0.152, 16.102], [4.713, 7.497, 17.394], [0.901, 3.325, 14.214]]}, "notes_on_the_results": {"known_limit": "Where our DFT code holds a lanthanide's 4f shell in the core, it uses pslibrary's PAW files with an added f projector. That projector was set by agreement with VASP, so a repeat in VASP isn't wholly independent. "}, "run_times": ["melt and quench of 2 cells with the learned potential PET-MAD, 64 runs (164 atoms): 2,383 to 6,488 s each on 4 vCPUs (AMD EPYC, Intel Xeon).", "r²SCAN relaxation in our DFT code, 128 runs (164 atoms): 178 to 1,226 s each on 16 vCPUs (AMD EPYC, Intel Xeon).", "HSE06 single point in our DFT code, 4 runs (164 atoms): 500 to 1,017 s each on 16 vCPUs (AMD EPYC, Intel Xeon)."]}